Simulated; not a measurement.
{"formula": "C11H8ClN3O", "space_group": "P-1", "property": "band gap", "method": {"name": "HSE06, without phonons or spin–orbit coupling, but for the values that name the coupling", "program": "dft", "known_error": ""}, "notes": ["HSE06's band edges were sought on its k-mesh, at points where the ground state's bands lie at or near their edges, and where its own levels pointed to a narrower gap. So a place that symmetry doesn't fix is usually taken from those bands, and is only rough.", "Coordinates of k are in the reciprocal axes of the conventional cell."], "values": {"band_gap_eV": 3.41, "gap_type": "indirect", "valence_top_at": "Γ", "conduction_bottom_at": "near k = (0.02, 0.33, 0.42)", "least_direct_gap_eV": 3.45, "least_direct_gap_at": "near k = (0.02, 0.12, −0.15)", "band_gap_with_spin_orbit_eV": 3.41}, "structure": {"cell": {"a": 7.142, "b": 7.105, "c": 9.595, "alpha": 95.46, "beta": 91.24, "gamma": 89.11}, "sites": [["C", "2i", 0.0161, 0.2667, 0.3922], ["C", "2i", 0.1221, 0.2836, 0.7738], ["C", "2i", 0.1559, 0.3038, 0.6323], ["C", "2i", 0.1639, 0.796, 0.6788], ["C", "2i", 0.1849, 0.7894, 0.8227], ["C", "2i", 0.2601, 0.3173, 0.8765], ["C", "2i", 0.3335, 0.3636, 0.598], ["C", "2i", 0.4368, 0.3718, 0.8394], ["C", "2i", 0.4575, 0.9104, 0.6697], ["C", "2i", 0.4719, 0.396, 0.7007], ["C", "2i", 0.4785, 0.9027, 0.8139], ["H", "2i", 0.0719, 0.7395, 0.8825], ["H", "2i", 0.1097, 0.7829, 0.4306], ["H", "2i", 0.2293, 0.2985, 0.9844], ["H", "2i", 0.3607, 0.3805, 0.4899], ["H", "2i", 0.3929, 0.052, 0.1315], ["H", "2i", 0.3906, 0.5598, 0.3276], ["H", "2i", 0.4303, 0.0389, 0.3908], ["H", "2i", 0.4536, 0.6086, 0.0812], ["O", "2i", 0.1477, 0.3172, 0.3255], ["N", "2i", 0.0136, 0.2613, 0.5337], ["N", "2i", 0.3001, 0.8577, 0.6019], ["N", "2i", 0.3423, 0.8433, 0.8909], ["Cl", "2i", 0.0968, 0.7885, 0.178]], "relaxed_in": "r²SCAN+rVV10", "starting_structure": "a measured one from the Crystallography Open Database"}, "ground_state": {"method": "r²SCAN+rVV10", "program": "dft", "energy_above_hull_meV_per_atom": 288, "band_gap_eV": 2.63, "magnetic_order": "none"}, "notes_on_the_results": {"notes": ["Spin–orbit coupling doesn't change the gap in r²SCAN on this structure, and so is taken not to change HSE06's.", "The remaining notes are on the crystal's structure and ground state.", "Its volume ends 5% smaller than in the measured structure from which it began. The calculation leaves out thermal and zero-point expansion."]}, "run_times": {"this_property": ["HSE06 single point with band energies (48 atoms, 24 k-points, bands at 6 k-points): 37 s on 32 vCPUs (Intel Xeon).", "r²SCAN single point, 2 runs (48 atoms): 9 s (24 k-points) and 15 s (90 k-points) on 16 vCPUs (Intel Xeon).", "r²SCAN single point with band energies, 2 runs (48 atoms, 24 k-points): 12 s (bands at 37 k-points) and 49 s (bands at 89 k-points) on 16 vCPUs (Intel Xeon).", "r²SCAN+SOC single point with band energies (48 atoms, 24 k-points, with a search for the band edges over many further k-points): 27 s on 16 vCPUs (Intel Xeon).", "Together these used 50 vCPU-minutes.", "Of these, the runs added for a study of the band edges with spin–orbit coupling (methods run: r²SCAN, r²SCAN+SOC) used 30 vCPU-minutes.", "A calculation may also rest on runs that weren't added for it."]}}